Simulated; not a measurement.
{"formula": "K2TlRh3F12", "space_group": "R-3m", "property": "spin–orbit splittings at the band edges", "method": {"name": "r²SCAN with spin–orbit coupling", "program": "dft", "known_error": "In our tests on 11 semiconductors with no atom heavier than tellurium, r²SCAN's split-off energies were typically 5% under the measured ones (in Carrier and Wei, arXiv:cond-mat/0403409), while its gaps are usually too narrow, and its spin splittings have had only one test against measurement (Sakano et al., arXiv:1205.3005)."}, "notes": ["The bands, and so the gap, were made self-consistent with spin–orbit coupling, with no atom moved.", "The crystal has an inversion, which with time reversal keeps every level twofold, so no band's spins are split.", "The remaining notes are on the crystal's structure and ground state.", "In our tests on compounds of Rh, Ir, Pd, Pt or Au with oxygen or a halogen, the gap in r²SCAN was typically 30 to 50% narrower than HSE06's, which may itself be too wide."], "caution": "Some of these results are doubtful; see the notes after them.", "values": {"r²SCAN_gap_without_the_coupling_eV": 1.37, "r²SCAN_gap_with_the_coupling_eV": 1.3, "valence_top_at": "Γ", "conduction_bottom_at": "Γ", "valence_spin_splitting_meV": 0, "valence_spin_splitting_coefficient_α_eV_Å": 0, "conduction_spin_splitting_meV": 0, "conduction_spin_splitting_coefficient_α_eV_Å": 0}, "structure": {"cell": {"a": 7.325, "c": 18.51}, "sites": [["K", "6c", 0, 0, 0.3735], ["Tl", "3a", 0, 0, 0], ["Rh", "9d", 0.5, 0, 0.5], ["F", "18h", 0.1367, 0.8633, 0.1449], ["F", "18h", 0.1366, 0.8634, 0.7295]], "relaxed_in": "r²SCAN", "starting_structure": "a calculated one from the Alexandria database"}, "ground_state": {"method": "r²SCAN", "program": "dft", "energy_above_hull_meV_per_atom": 30, "magnetic_order": "none"}, "notes_on_the_results": {"notes": ["Without the coupling, the valence edge at Γ has three levels within 217 meV. With it, the second pair of levels there lies 158 meV lower than the first, and the third 285 meV lower. The closest fit to one threefold level has a split-off energy of 149 meV. That doesn't count as a value, since without the coupling another level lies only 279 meV beyond them, and may be among those pairs.", "Without the coupling, the conduction edge isn't a threefold level that lies clear of the other bands, so it gets no split-off energy."]}, "run_times": {"this_property": ["r²SCAN+SOC single point with band energies (18 atoms, 50 k-points, with a search for the band edges over many further k-points): 19 s on 16 vCPUs (Intel Xeon)."]}}